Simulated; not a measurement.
{"formula": "La4O4Se2S", "space_group": "Amm2", "property": "relaxed structure and formation energy", "method": {"name": "r²SCAN", "program": "dft", "known_error": "On oxides and halides in our tests, it missed measured formation enthalpies by 0.07 eV per atom and volumes by 1% on average. Its competing phases and elements may have used any of our builds. Put on one zero, their energies agreed within 0.13 meV per atom in nine of ten, but about one magnetic run in fifty ended in another state."}, "notes": ["A learned potential took the relaxation's first steps, and DFT finished it. No distortion of lower symmetry was looked for, except any that an order of spins or orbitals brings, so the crystal may be unstable against one.", "The hull is built from a list of measured and predicted phases of these elements, in the same method. Most of those were relaxed by a learned potential and then loosely by DFT, which in a few left the potential's cell as it was.", "A label such as La1 counts that element's sites, in the structure's order.", "Our list of phases has no other structure of this formula, so none was compared.", "The gap in r²SCAN is typically 20 to 30% too narrow, by our tests."], "structure": {"cell": {"a": 8.497, "b": 4.082, "c": 13.141}, "sites": [["La", "2a", 0, 0, 0], ["La", "2b", 0.5, 0, 0.0249], ["La", "4c", 0.2326, 0, 0.6913], ["O", "2a", 0, 0, 0.5889], ["O", "2b", 0.5, 0, 0.6232], ["O", "4c", 0.2415, 0, 0.0948], ["Se", "4c", 0.3543, 0, 0.3633], ["S", "2a", 0, 0, 0.3149]], "relaxed_in": "r²SCAN", "before_relaxation": {"source": "a calculated one, made by putting other elements into a structure from the Materials Project or the Crystallography Open Database and relaxing it with the learned potential PET-OMat", "space_group": "Amm2", "cell": {"a": 8.498, "b": 4.089, "c": 13.175}, "sites": [["La", "2a", 0, 0, 0], ["La", "2b", 0.5, 0, 0.0241], ["La", "4c", 0.2329, 0, 0.6911], ["O", "2a", 0, 0, 0.5896], ["O", "2b", 0.5, 0, 0.6224], ["O", "4c", 0.2414, 0, 0.0948], ["Se", "4c", 0.3505, 0, 0.3635], ["S", "2a", 0, 0, 0.3171]]}}, "values": {"formation_energy_eV_per_atom": -3.135, "energy_above_hull_meV_per_atom": 2, "cohesive_energy_eV_per_atom": 6.33, "band_gap_eV": 1.96, "gap_is_direct": true, "least_direct_gap_eV": 1.96, "density_g_per_cm3": 5.9, "volume_Å3_per_atom": 20.72, "magnetic_order": "none", "dimensions_of_bonding": 3, "is_polar": true, "nearest_neighbours_Å": {"La–O": 2.35, "Se–Se": 2.48, "Se–S": 3.08}, "neighbours": {"La1": "4 O (2 at 2.35 and 2 at 2.40 Å) and 2 S at 3.18 Å", "La2": "4 O (2 at 2.38 and 2 at 2.41 Å) and 4 Se at 3.20 Å", "La3": "4 O (1 at 2.39, 2 at 2.40 and 1 at 2.44 Å), 2 Se at 3.22 Å and 2 S at 3.27 Å", "O1": "4 La (2 at 2.35 and 2 at 2.39 Å)", "O2": "4 La (2 at 2.41 and 2 at 2.44 Å)", "O3": "4 La (1 at 2.38 and 3 at 2.40 Å)", "Se": "1 Se at 2.48 Å and 4 La (2 at 3.20 and 2 at 3.22 Å)", "S": "2 Se at 3.08 Å and 6 La (2 at 3.18 and 4 at 3.27 Å)"}, "shortest_distances_of_other_pairs_Å": {"La–La": 3.76}, "lowest_mixture_of_other_formulas": [{"formula": "La4O4Se3", "space_group": "Amm2", "share_of_atoms": 0.667, "formation_energy_eV_per_atom": -3.128, "structure_is_from": "the Materials Project"}, {"formula": "LaOS", "space_group": "Cmce", "share_of_atoms": 0.182, "formation_energy_eV_per_atom": -2.9, "structure_is_from": "the Materials Project"}, {"formula": "La2O2S", "space_group": "P-3m1", "share_of_atoms": 0.151, "formation_energy_eV_per_atom": -3.46, "structure_is_from": "the Materials Project"}], "energy_above_that_mixture_meV_per_atom": 2}, "notes_on_the_results": {"notes": ["Through its 4 O and 2 S, La1 shares edges with 8 La, and corners with 6 La (La–O/S–La 126 to 141°). Through its 4 O and 4 Se, La2 shares faces with 2 La, edges with 6 La, and corners with 6 La. Through its 4 O, 2 Se and 2 S, La3 shares faces with 3 La, edges with 6 La, and corners with 7 La.", "The formation energy is relative to double hcp La, O₂ molecules, trigonal Se and orthorhombic S₈.", "No moments survive from a start with parallel spins.", "The band gap is direct, at the zone-boundary point k = (0.5, 0, 0). Here k is in the reciprocal axes of the conventional cell."]}, "run_times": {"relaxation_and_ground_state": ["The learned potential PET-MAD, first guess at the structure, which DFT may not use (11 atoms): 10 s on 4 vCPUs (AMD EPYC).", "r²SCAN single point, 2 runs (11 atoms): 23 s (48 k-points, spin-polarised) and 25 s (162 k-points) on 4 vCPUs (AMD EPYC).", "r²SCAN relaxation (11 atoms, 48 k-points, 5 steps): 22 s on 4 vCPUs (AMD EPYC).", "r²SCAN single point with band energies, 2 runs (11 atoms, 48 k-points): 22 s (bands at 14 k-points) and 47 s (bands at 72 k-points) on 4 vCPUs (AMD EPYC).", "Together these used 9.9 vCPU-minutes."]}}